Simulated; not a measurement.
{"formula": "Y2Zn12Ga5", "space_group": "R-3m", "property": "relaxed structure and formation energy", "method": {"name": "r²SCAN", "program": "dft", "known_error": "On alloys and other crystals with few anions or none in our tests, it missed measured formation enthalpies by 0.05 eV per atom and volumes by 1.5% on average. Its competing phases and elements may have used any of our builds. Put on one zero, their energies agreed within 0.13 meV per atom in nine of ten, but about one magnetic run in fifty ended in another state."}, "notes": ["A learned potential took the relaxation's first steps, and DFT finished it. No distortion of lower symmetry was looked for, except any that an order of spins or orbitals brings, so the crystal may be unstable against one.", "The hull is built from a list of measured and predicted phases of these elements, in the same method. Most of those were relaxed by a learned potential and then loosely by DFT, which in a few left the potential's cell as it was.", "In our tests the cohesive energies of 22 transition metals missed by 0.4 eV per atom on average, and a compound carries its elements' errors in proportion.", "The states at the Fermi level are averaged over about 0.1 eV.", "A label such as Zn1 counts that element's sites, in the structure's order.", "The formation energy is relative to hcp Y (ferromagnetic in r²SCAN, unlike the real metal; the moments lower that metal by about 40 meV per Y atom), hcp Zn and α-Ga.", "Our list of phases has no other structure of this formula, so none was compared."], "values": {"formation_energy_eV_per_atom": -0.205, "energy_above_hull_meV_per_atom": 79, "cohesive_energy_eV_per_atom": 2.31, "band_gap_eV": 0.0, "states_at_fermi_level_per_eV_per_atom": 0.23, "unenhanced_sommerfeld_coefficient_mJ_per_K2_per_mol_of_atoms": 0.55, "density_g_per_cm3": 7.02, "volume_Å3_per_atom": 16.32, "magnetic_order": "none", "dimensions_of_bonding": 3, "is_polar": false, "nearest_neighbours_Å": {"Ga–Ga": 2.49, "Zn–Zn": 2.53, "Zn–Ga": 2.58, "Y–Ga": 2.98}, "neighbours": {"Y": "4 Ga (1 at 2.98 and 3 at 3.39 Å) and 15 Zn at 3.13 to 3.44 Å", "Zn1": "4 Ga (2 at 2.58 and 2 at 3.20 Å), 6 Zn (2 at 2.63, 2 at 2.65 and 2 at 2.95 Å) and 2 Y at 3.13 Å", "Zn2": "6 Zn (2 at 2.53, 2 at 2.63 and 2 at 2.65 Å), 3 Ga (2 at 2.72 and 1 at 2.94 Å) and 3 Y (1 at 3.25, 1 at 3.36 and 1 at 3.44 Å) [icosahedron]", "Ga1": "4 Ga (1 at 2.49 and 3 at 2.79 Å), 9 Zn (3 at 2.94 and 6 at 3.20 Å) and 1 Y at 2.98 Å", "Ga2": "8 Zn (4 at 2.58 and 4 at 2.72 Å), 2 Ga at 2.79 Å and 2 Y at 3.39 Å [icosahedron]"}, "lowest_mixture_of_other_formulas": [{"formula": "YZn11", "space_group": "I4_1/amd", "share_of_atoms": 0.561, "formation_energy_eV_per_atom": -0.232, "structure_is_by_analogy": true}, {"formula": "YZn2Ga2", "space_group": "I4/mmm", "share_of_atoms": 0.292, "formation_energy_eV_per_atom": -0.524, "structure_is_by_analogy": true}, {"formula": "Ga", "share_of_atoms": 0.146}], "energy_above_that_mixture_meV_per_atom": 79}, "structure": {"cell": {"a": 9.196, "c": 12.704}, "sites": [["Y", "6c", 0, 0, 0.3323], ["Zn", "18f", 0.3204, 0, 0], ["Zn", "18h", 0.1586, 0.8414, 0.4939], ["Ga", "6c", 0, 0, 0.0979], ["Ga", "9d", 0.5, 0, 0.5]], "relaxed_in": "r²SCAN", "before_relaxation": {"source": "a calculated one from the Alexandria database", "space_group": "R-3m", "cell": {"a": 9.342, "c": 12.869}, "sites": [["Y", "6c", 0, 0, 0.3318], ["Zn", "18f", 0.3183, 0, 0], ["Zn", "18h", 0.1579, 0.8421, 0.4924], ["Ga", "6c", 0, 0, 0.099], ["Ga", "9d", 0.5, 0, 0.5]]}}, "notes_on_the_results": {"notes": ["No lower state came from starting with parallel spins."]}, "run_times": {"relaxation_and_ground_state": ["The learned potential PET-MAD, first guess at the structure, which DFT may not use (19 atoms): 12 s on 4 vCPUs (AMD EPYC).", "r²SCAN single point, 2 runs (19 atoms): 18 s (108 k-points, light settings) and 20 s (32 k-points, spin-polarised) on 4 vCPUs (Intel Xeon).", "r²SCAN single point, 3 runs (19 atoms): from 10 s (108 k-points, spin-polarised, light settings) to 18 s (400 k-points) on 16 vCPUs (Intel Xeon), summing to 39 s.", "r²SCAN relaxation, 2 runs (19 atoms): 14 s (112 k-points, 6 steps) and 29 s (400 k-points, 5 steps) on 16 vCPUs (Intel Xeon).", "r²SCAN single point with band energies (19 atoms, 175 k-points, bands at 100 k-points): 25 s on 16 vCPUs (Intel Xeon).", "Together these used 32 vCPU-minutes."]}}